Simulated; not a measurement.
{"formula": "Ba2Zn4In3Ge", "space_group": "P-4m2", "property": "plasma frequency and Fermi velocity", "method": {"name": "r²SCAN", "program": "The DFT code and BoltzTraP2 26.3.1", "known_error": "In our tests on 28 metals, its plasma frequencies missed the measured ones by 13% in the median and were mostly too high, most of all in the magnets Fe and FeSn, at 1.7 and 2.6 times the measured."}, "notes": ["BoltzTraP2 interpolated the bands from 1350 irreducible k-points. The sums over the Fermi surface are at 300 K, without spin–orbit coupling. The plasma frequency is Drude's, unscreened. All electrons are taken to have one mean free path λ, which isn't calculated. Correlations that make electrons heavier are left out."], "values": {"plasma_frequency_eV": 4.4, "rms_fermi_velocity_1e5_m_per_s": 6.58, "resistivity_times_mean_free_path_1e-16_ohm_m2": 17.5, "lowest_plasma_frequency_eV": 2.99, "highest_plasma_frequency_eV": 4.96, "resistivity_times_mean_free_path_along_best_axis_1e-16_ohm_m2": 13.9, "resistivity_times_mean_free_path_along_worst_axis_1e-16_ohm_m2": 36.5}, "structure": {"cell": {"a": 4.667, "c": 11.346}, "sites": [["Ba", "2g", 0, 0.5, 0.2529], ["Zn", "1a", 0, 0, 0], ["Zn", "1b", 0.5, 0.5, 0], ["Zn", "2g", 0, 0.5, 0.6284], ["In", "1c", 0.5, 0.5, 0.5], ["In", "2g", 0, 0.5, 0.8718], ["Ge", "1d", 0, 0, 0.5]], "relaxed_in": "r²SCAN", "starting_structure": "a calculated one from the Alexandria database"}, "ground_state": {"method": "r²SCAN", "program": "dft", "energy_above_hull_meV_per_atom": 79, "magnetic_order": "none"}, "notes_on_the_results": {"notes": ["The plasma frequency is 4.96 eV in the ab plane and 2.99 along c, with a root mean square of 4.40. On their own k-mesh, these sums have 0.42 states per eV and atom at the Fermi level.", "The resistivity times λ is 13.9 × 10⁻¹⁶ Ω m² in the ab plane and 36.5 along c, with a harmonic mean of 17.5."]}, "run_times": {"this_property": ["r²SCAN single point with band energies (10 atoms, 196 k-points, bands at 40 k-points): 32 s on 4 vCPUs (Intel Xeon).", "r²SCAN single point with band energies, 8 runs (10 atoms, 196 k-points): from 12 s (bands at 92 k-points) to 56 s (bands at 1,350 k-points) on 16 vCPUs (AMD EPYC), summing to 4.0 min.", "BoltzTraP2, band interpolation and Boltzmann transport, 5 runs (10 atoms, 5 bands): from 3 s (40 irreducible k-points) to 17 s (1,350 irreducible k-points) on 4 vCPUs (AMD EPYC), summing to 38 s.", "Together these used 69 vCPU-minutes."]}}